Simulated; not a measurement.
{"formula": "Mg2MnHfO6", "space_group": "R3", "property": "refractive index and optical absorption", "method": {"name": "r²SCAN+U by independent particles, moved to HSE06's gap, without excitons, local fields, phonons or spin–orbit coupling", "program": "dft", "known_error": "We have no test on magnets, and in our tests on 54 other crystals with direct gaps over 1.2 eV, it missed the refractive index measured below the gap by 3% on average."}, "notes": ["In a magnet one shift for all transitions is crude, and those within an ion's own shell, which colour many such crystals, are missing.", "The onsets share the error of HSE06's gap. In our tests on 44 magnetic insulators of 3d metals, HSE06 missed the measured gap, mostly an edge of absorption, by 0.7 eV on average, and was usually too wide.", "Coordinates of k are in the reciprocal axes of the conventional cell.", "The remaining notes are on the crystal's structure and ground state.", "In our tests on oxides, the gap in r²SCAN with a U missed measured ones by 0.5 eV on average, and was about as often too wide as too narrow.", "r²SCAN+U can choose the wrong magnetic order, or give one to a crystal that really has none."], "structure": {"cell": {"a": 5.121, "c": 13.762}, "sites": [["Mg", "3a", 0, 0, 0], ["Mg", "3a", 0, 0, 0.4936], ["Mn", "3a", 0, 0, 0.7015], ["Hf", "3a", 0, 0, 0.2088], ["O", "9b", 0.0386, 0.337, 0.7715], ["O", "9b", 0.0479, 0.6784, 0.2772]], "relaxed_in": "r²SCAN+U (U = 1.7 eV on Mn)", "starting_structure": "a calculated one from the Alexandria database"}, "values": {"refractive_index_at_long_wavelengths": 2.14, "electronic_permittivity": 4.59, "refractive_index_at_589_nm": 2.23, "refractive_index_at_589_nm_by_polarisation": {"across c": 2.23, "along c": 2.24}, "birefringence_at_long_wavelengths": 0.004, "birefringence_at_589_nm": 0.009, "abbe_number": 16, "onset_of_direct_absorption_at_1_per_μm_eV": 3.71, "onset_above_band_gap_eV": 0.11, "onset_of_direct_absorption_at_10_per_μm_eV": 3.76, "direct_absorption_at_589_nm_per_μm": 0, "efficiency_of_an_ideal_solar_cell_0.5_μm_thick_by_direct_absorption_percent": 0.5}, "ground_state": {"method": "r²SCAN+U", "program": "dft", "energy_above_hull_meV_per_atom": 83, "magnetic_order": "ferromagnetic"}, "notes_on_the_results": {"notes": ["Every transition is moved up by 1.15 eV, which makes the least direct gap 3.71 eV, as in HSE06. The band gap in HSE06 is 3.61 eV, and without phonons nothing is absorbed between the two.", "The transition across r²SCAN+U's least direct gap, at the zone-boundary point k = (0, 0.5, 1), is weak: its Kane energy 2|p|²/m is 0.09 eV, as a mean over polarisations (0.04 across c and 0.19 along c). The first transition at that point whose mean Kane energy is 1 eV or more lies 0.48 eV higher. But absorption is strong just above that gap, so the transition across the least direct gap doesn't describe the edge.", "Up to 11 eV, the mean ε₂, smoothed by 0.1 eV, has peaks of 4.2 at 4.3 eV, 4.7 at 5.2 eV, 5.0 at 5.9 eV and 4.4 at 8.7 eV."]}, "run_times": {"this_property": ["HSE06 single point with band energies (10 atoms, 4×4×4 k-mesh, bands at 1 k-point, spin-polarised): 21 s on 16 vCPUs (AMD EPYC).", "r²SCAN+U single point with independent-particle optics (10 atoms, 8×8×8 k-mesh, 86 bands, k·p interpolation between the k-points, spin-polarised): 42 s on 16 vCPUs (AMD EPYC).", "r²SCAN+U single point with independent-particle optics (10 atoms, 8×8×8 k-mesh, 1 k-point for the optics, 25 empty bands, spin-polarised): 30 s on 16 vCPUs (AMD EPYC).", "Together these used 25 vCPU-minutes."]}}